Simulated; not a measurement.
{"formula": "Cs3Ca2PaTe6", "space_group": "C2/m", "property": "spin–orbit splittings at the band edges", "method": {"name": "r²SCAN with spin–orbit coupling", "program": "dft", "known_error": "In our tests on 11 semiconductors with no atom heavier than tellurium, r²SCAN's split-off energies were typically 5% under the measured ones (in Carrier and Wei, arXiv:cond-mat/0403409), while its gaps are usually too narrow, and its spin splittings have had only one test against measurement (Sakano et al., arXiv:1205.3005)."}, "notes": ["The bands, and so the gap, were made self-consistent with spin–orbit coupling, with no atom moved.", "The crystal has an inversion, which with time reversal keeps every level twofold, so no band's spins are split.", "Coordinates of k are in the reciprocal axes of the conventional cell.", "The remaining notes are on the crystal's structure and ground state.", "Few compounds of Pa have been made, so a missing competing phase is likelier than usual.", "The gap in r²SCAN+rVV10 is typically 20 to 30% too narrow, by our tests.", "With spin–orbit coupling a gap in r²SCAN+rVV10 is usually too narrow, so it needn't be nearer the real one than the gap without."], "caution": "Some of these results are doubtful; see the notes after them.", "structure": {"cell": {"a": 7.929, "b": 13.712, "c": 9.206, "beta": 106.54}, "sites": [["Cs", "2a", 0, 0, 0], ["Cs", "4g", 0, 0.3256, 0], ["Ca", "4h", 0, 0.1656, 0.5], ["Pa", "2d", 0, 0.5, 0.5], ["Te", "4i", 0.2499, 0, 0.6952], ["Te", "8j", 0.2217, 0.3417, 0.691]], "relaxed_in": "r²SCAN+rVV10", "starting_structure": "a calculated one from the Alexandria database"}, "values": {"r²SCAN_gap_without_the_coupling_eV": 1.53, "r²SCAN_gap_with_the_coupling_eV": 1.24, "valence_top_at": "Γ", "conduction_bottom_at": "zone-boundary point k = (0, 0, 0.5)", "valence_spin_splitting_meV": 0, "valence_spin_splitting_coefficient_α_eV_Å": 0, "conduction_spin_splitting_meV": 0, "conduction_spin_splitting_coefficient_α_eV_Å": 0}, "ground_state": {"method": "r²SCAN+rVV10", "program": "dft", "energy_above_hull_meV_per_atom": 0, "magnetic_order": "none"}, "notes_on_the_results": {"notes": ["Without the coupling, the valence edge at Γ has three levels within 210 meV. With it, the second pair of levels there lies 118 meV lower than the first, and the third 455 meV lower. The closest fit to one threefold level has a split-off energy of 352 meV. That doesn't count as a value, since without the coupling another level lies only 156 meV beyond them, and may be among those pairs.", "Without the coupling, the conduction edge at the zone-boundary point k = (0, 1, 0.5) has three levels within 238 meV. With it, the second pair of levels there lies 226 meV higher than the first, and the third 291 meV higher. The closest fit to one threefold level has a split-off energy of 133 meV. That doesn't count as a value, since they may be unrelated f levels of Pa."]}, "run_times": {"this_property": ["r²SCAN single point (12 atoms, 3×3×3 k-mesh): 12 s on 4 vCPUs (Intel Xeon).", "r²SCAN single point (12 atoms, 100 k-points): 6 s on 16 vCPUs (AMD EPYC).", "r²SCAN single point with band energies, 2 runs (12 atoms, 3×3×3 k-mesh): 10 s (bands at 31 k-points) and 12 s (bands at 65 k-points) on 16 vCPUs.", "r²SCAN+SOC single point with band energies (12 atoms, 3×3×3 k-mesh, with a search for the band edges over many further k-points): 22 s on 16 vCPUs (Intel Xeon).", "Together these used 14 vCPU-minutes."]}}